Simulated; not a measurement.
{"formula": "C18H20O4", "space_group": "P-1", "property": "effective masses", "method": {"name": "r²SCAN+rVV10 without spin–orbit coupling or phonons, as the bare bands' conductivity masses, averaged over each edge's carriers at 300 K", "program": "The DFT code and BoltzTraP2 26.3.1"}, "notes": ["A carrier's mass is the harmonic mean over directions.", "The distance to the next band is the least at one k-point, among the states within 0.1 eV of the edge.", "Coordinates of k are in the reciprocal axes of the conventional cell.", "The remaining notes are on the crystal's structure and ground state.", "In a crystal of molecules, the gap in r²SCAN+rVV10 was typically 35 to 45% narrower than by G₀W₀ in our tests."], "caution": "Some of these results are doubtful; see the notes after them.", "structure": {"cell": {"a": 4.272, "b": 8.538, "c": 10.119, "alpha": 71.69, "beta": 86.37, "gamma": 84.4}, "sites": [["C", "2i", 0.0034, 0.2482, 0.0476], ["C", "2i", 0.0381, 0.7365, 0.1019], ["C", "2i", 0.1, 0.1709, 0.6971], ["C", "2i", 0.1307, 0.1549, 0.8373], ["C", "2i", 0.1017, 0.7009, 0.3824], ["C", "2i", 0.2434, 0.6102, 0.1826], ["C", "2i", 0.279, 0.0523, 0.6317], ["C", "2i", 0.2861, 0.7608, 0.7441], ["C", "2i", 0.2735, 0.5919, 0.3225], ["H", "2i", 0.1146, 0.3552, 0.0563], ["H", "2i", 0.1237, 0.6874, 0.4918], ["H", "2i", 0.1558, 0.1375, 0.0976], ["H", "2i", 0.1629, 0.6561, 0.7383], ["H", "2i", 0.2909, 0.0564, 0.8994], ["H", "2i", 0.2908, 0.108, 0.5187], ["H", "2i", 0.3809, 0.528, 0.1342], ["H", "2i", 0.4322, 0.4935, 0.3853], ["H", "2i", 0.5182, 0.0206, 0.67], ["H", "2i", 0.5327, 0.7512, 0.7078], ["O", "2i", 0.1218, 0.9024, 0.6585], ["O", "2i", 0.2995, 0.7584, 0.8828]], "relaxed_in": "r²SCAN+rVV10", "starting_structure": "a measured one from the Crystallography Open Database"}, "values": {"electron_mass_mₑ": 1.7, "electron_masses_by_direction_mₑ": {"at 7° from a": 1.2, "at 16° from b": 1.8, "at 9° from the normal to the ab plane": 2.9}, "electron_density_of_states_mass_mₑ": 1.7, "effective_density_of_conduction_states_at_300_K_per_cm3": 5.5e+19, "conduction_bottom_at": "Γ", "distance_to_the_next_conduction_band_eV": 0.21, "hole_mass_mₑ": 4.2, "hole_masses_by_direction_mₑ": {"at 2° from a": 2.0, "at 21° from b": 7.1, "at 19° from the normal to the ab plane": 15}, "hole_density_of_states_mass_mₑ": 7.8, "effective_density_of_valence_states_at_300_K_per_cm3": 5.5e+20, "valence_top_at": "zone-boundary point k = (0.5, 0, 0.5)", "distance_to_the_next_valence_band_eV": 0.0}, "ground_state": {"method": "r²SCAN+rVV10", "program": "dft", "energy_above_hull_meV_per_atom": 207, "magnetic_order": "none"}, "notes_on_the_results": {"notes": ["HSE06 puts the valence top at zone-boundary point k = (0.5, 0, 0), so the holes' masses may differ from these.", "The remaining notes are on the crystal's structure and ground state.", "Its volume ends 8% smaller than in the measured structure from which it began. The calculation leaves out thermal and zero-point expansion."], "on_the_method": {"known_error": "We have no test on crystals of molecules or on bands as narrow as its holes', whose masses depend strongly on the functional, and whose real carriers often hop as small polarons."}}, "run_times": {"this_property": ["r²SCAN+rVV10 single point with band energies, 5 runs (42 atoms, 30 k-points): from 16 s (bands at 82 k-points) to 40 s (bands at 320 k-points) on 16 vCPUs (Intel Xeon), summing to 2.2 min.", "BoltzTraP2, band interpolation and Boltzmann transport (42 atoms, 6 bands, 621 irreducible k-points): 6 s on 4 vCPUs (AMD EPYC).", "Together these used 36 vCPU-minutes."]}}